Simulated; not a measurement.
{"formula": "Sr2MgUO6", "space_group": "P2_1/c", "property": "point defect", "of": {"defect": "Al on Mg's site"}, "method": {"name": "r²SCAN supercell at one k-point, searched from several starting structures in PBEsol, corrected for its size, and set against HSE06's band edges", "program": "VASP 6.6.1, with our DFT code for the band edges and the permittivity, and pydefect 0.10.1 for the correction"}, "notes": ["Charges from +1 to −1 were calculated, in a supercell of 80 atoms whose images lie 11.6 Å apart. There, at one mean-value k-point, away from Γ, VASP relaxed eleven defect structures with PBEsol, and then, with r²SCAN, the best at each charge that the defect held. A relaxation stops, often at its first step in the second functional, once it is predicted to gain under 4 meV more in the first or 8 meV in the second, and that gain is counted. One that runs out of steps may have up to 50 meV left. The size correction (after Kumagai and Oba) uses a static permittivity of 13.3 to 14.7 by axis.", "The band edges are HSE06's, by our DFT code, 4.0 eV apart. Aligned by the mean electrostatic potential, HSE06's valence-band top lies 0.78 eV below r²SCAN's, and its conduction-band bottom 0.87 eV above r²SCAN's, whose gap is 2.38 eV with the supercell's settings. These values leave out spin–orbit coupling, which narrows the ground state's gap by 0.29 eV. Unless it is said below, a deep level stays put while those edges move, so its depth changes by that edge's shift.", "Each charge's spin was chosen at a k-point that splits degenerate levels, and in PBEsol unless another came close there, so a higher one may be the true one. Only the nearest neighbours are listed, so longer bonds may be left out.", "The remaining notes are on the crystal's structure and ground state.", "Where empty 5f levels set the gap, that in r²SCAN can be far narrower than a hybrid functional's, and we haven't tested it against measurement.", "With spin–orbit coupling a gap in r²SCAN is usually too narrow, so it needn't be nearer the real one than the gap without."], "caution": "Some of these results are doubtful; see the notes after them.", "values": {"stable_charges": null, "transition_levels": null, "formation_energy_with_fermi_level_at_valence_band_top_eV": null, "formation_energy_with_fermi_level_in_mid_gap_eV": null}, "structure": {"cell": {"a": 5.789, "b": 5.823, "c": 10.009, "beta": 125.16}, "sites": [["Sr", "4e", 0.2412, 0.0332, 0.7487], ["Mg", "2a", 0, 0, 0], ["U", "2d", 0.5, 0, 0.5], ["O", "4e", 0.1779, 0.2122, 0.462], ["O", "4e", 0.2468, 0.7167, 0.4592], ["O", "4e", 0.3268, 0.0186, 0.2518]], "relaxed_in": "r²SCAN", "starting_structure": "a calculated one from the Materials Project"}, "ground_state": {"method": "r²SCAN", "program": "our DFT code", "energy_above_hull_meV_per_atom": 9, "magnetic_order": "none"}, "notes_on_the_results": {"notes": ["The defect's levels aren't settled, since at a charge of 0 a run didn't finish or didn't settle.", "The study goes on without counting those runs of the defect, so none of the numbers below is settled. As the Fermi level rises through the gap, the defect's charge goes from +1 to 0, then −1. (+1/0) lies 2.94 eV above the valence-band top and 1.10 eV below the conduction-band bottom. (0/−1) lies 3.06 eV above the valence-band top and 0.98 eV below the conduction-band bottom. A missing state could only deepen the donor level.", "At a charge of +1, it has 6 O at 1.97 Å, where Mg had 6 O at 2.11 Å. At a charge of 0, with one unpaired electron and 78% of the atoms' spin on five U, it has 6 O at 1.96 Å, where Mg had 6 O at 2.11 Å. At a charge of −1, with two unpaired electrons and 85% of the atoms' spin on six U, it has 6 O at 1.96 Å, where Mg had 6 O at 2.11 Å.", "Formation energy, not settled: −0.29 eV with the Fermi level in mid-gap (−2.31 eV at the valence-band top and −0.35 eV at the conduction-band bottom), under the conditions of growth that favour the defect most, with chemical potentials, counted from the elements at 0 K, of −4.57 eV for Al and −3.33 eV for Mg, in equilibrium with solid MgO from the Materials Project, solid Sr₂UO₅ from the Materials Project, solid SrAl₂O₄ from the Materials Project, solid Sr₃UO₆ from the Materials Project and solid Sr₅U₅O₁₈ from the Materials Project. Where the energy is below zero, the defect would form until it had moved the Fermi level. These energies put the crystal 9 meV per atom above its competing phases of other formulas, which is within the functional's error, so it is taken as level with them, which narrows the chemical potentials' range or fixes them.", "At a charge of 0 the defect can capture a hole from the valence-band top, which frees 2.94 eV. Its luminescence isn't settled, since its levels aren't, so these numbers are only for information. The atoms then move, by 0.6 amu^½ Å in mass-weighted distance, and give 0.32 eV to phonons, so the emission peaks at 2.62 eV. Of that relaxation, 0.26 eV is the correction for the cell's size, mostly for the ions' polarisation beyond it. The motion and its forces are only those within the cell. They relax too little within the cell for the phonons' energy to be told from noise, but by a classical estimate the band is 0.30 eV wide at half its height at 300 K. As it came, that energy is 79 meV, for a Huang–Rhys factor of 4.0, which is only for information. The two states' parabolas cross 5.4 eV up, which is the classical barrier to capture without light. Any error in HSE06's gap passes into these energies.", "At a charge of 0 at least one starting structure didn't settle, or rearranged the whole cell, and is left out. Much of the conduction-band bottom lies on U, whose 5f levels r²SCAN misplaces, so the defect's levels are less sure than usual."], "on_the_method": {"known_error": "Twenty donors' levels were 0.15 eV from measured ones on average, but the seven deeper than 0.1 eV were 0.4 off and the worst 1.4; formation energies were 0.5 eV off for Schottky and Frenkel pairs, nearly all in halides, and a like calculation of neutral oxygen vacancies was 0.8 eV off."}}, "run_times": {"this_property": ["Our DFT code, r²SCAN single point (20 atoms, 36 k-points): 13 s on 4 vCPUs (AMD EPYC).", "Our DFT code, HSE06 single point with band energies (20 atoms, 36 k-points, bands at 5 k-points): 2.4 min on 16 vCPUs (AMD EPYC).", "Our DFT code, r²SCAN single point with band energies (20 atoms, 64 k-points, bands at 4 k-points): 20 s on 4 vCPUs (Intel Xeon 6975P-C).", "Our DFT code, r²SCAN DFPT Γ-point phonons, permittivity and Born charges with their ground state (20 atoms, 60 k-points, 96-point k-mesh for the field's response in a reduced basis): 82 min on 4 vCPUs (Intel Xeon Platinum 8259CL).", "pydefect, finite-size charge corrections, 13 runs: 2 to 4 s each on 4 vCPUs, summing to 29 s.", "Its runs, timed or not, include those on the perfect crystal, and any on an element, but not those behind its hull of competing phases."]}}